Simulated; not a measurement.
{"material": "amorphous Hf₂Sc₂O₇ on GaN", "family": "amorphous insulators on GaN and silicon carbide", "design": {"channel": "GaN", "host": "Hf", "guest": "Sc", "share": 0.5, "nitrogen": 0}, "what": "one cell of amorphous Hf₂Sc₂O₇", "formula": "Hf18Sc18O63", "method": "Quenched from the melt with the learned potential PET-MAD, which also gave the vibrations, and relaxed with its cell in r²SCAN (our DFT code). The gap with vibrations is from one snapshot, so its difference from the gap at rest is noisy. A gap is at Γ. It passes over one filled level for every 20 anions, and up to as many empty ones that are spread over fewer than ten atoms. The optical permittivity is from r²SCAN in VASP.", "check_against_measurements": {"summary": "Barriers for holes were compared with 18 photoemission values from three groups, mostly of simple oxides on GaN. A change of insulator within one group's values was 0.63 eV off, against 1.03 eV for predicting no change, but among the metal oxides alone it was hardly better than predicting no change. Barriers for electrons failed the same check (1.6 eV off, no better than no change), and oxynitrides, the interface's own dipole and the other properties are unchecked.", "properties": {"barrier for holes": {"bar": "missed, with an error in a change of 0.63 eV, where 0.5 was allowed and predicting no change gives 1.03", "least_change_taken_as_resolved": "0.65 eV"}}, "failed": {"barrier for electrons": "an error in a change of 1.63 eV, against a bar of 0.50 and 1.60 for predicting no change"}}, "known_limit": "Against 12 measured cases on GaN and SiC, ten of this method's conduction edges were within about 0.8 eV, as often high as low. MgO's was about 3 eV too low, and that of an oxide of Al and Ti 1.5 eV too high. So a change in the barrier for electrons between insulators was no better than predicting none.", "caveats": ["By our own rule, a cell is partly crystallised if its cations' strongest Bragg peak is over half a perfect crystal's. Glassy ones have 0.15 to 0.4 of it, and some lie between.", "The hybrid's gaps of these glasses can miss those of real films by about 2 eV either way. Silica's is 9.9 eV against a measured 8.9 (Afanas'ev and Stesmans, 2000), and MgO's barriers on GaN are 2.3 eV for holes and 0.1 for electrons, against a measured 1.2 and 2.8 (Supardan and colleagues, 2019)."], "quench_ps": 14.4, "partly_crystallised": false, "density_g_cm3": 6.555, "optical_permittivity_zz": 4.121, "gap_ev": {"r2scan": 4.456, "hse06": 5.566, "dielectric_dependent_pbe0": 6.257, "dielectric_dependent_pbe0_with_vibrations": 6.258}, "cations": {"Hf": {"anions_around": 6.389, "median_bond_angstrom": 2.103}, "Sc": {"anions_around": 6.056, "median_bond_angstrom": 2.122}}, "largest_force_left_ev_angstrom": 0.042, "structure_from_learned_potential": {"lattice_angstrom": [[10.862, 0.0, 0.0], [0.0, 10.862, 0.0], [0.0, 0.0, 10.862]], "sites_fractional": [["Hf", 0.0317, 0.6898, 0.2308], ["Hf", 0.6358, 0.3193, 0.3793], ["Hf", 0.7768, 0.5522, 0.2388], ["Sc", 0.8413, 0.5844, 0.9302], ["Sc", 0.1827, 0.2519, 0.2357], ["O", 0.3453, 0.1697, 0.1939], ["O", 0.9814, 0.5288, 0.8175], ["Hf", 0.1182, 0.5773, 0.9533], ["O", 0.858, 0.9121, 0.4378], ["O", 0.7367, 0.1368, 0.0738], ["O", 0.695, 0.9877, 0.8054], ["O", 0.4027, 0.9394, 0.2063], ["O", 0.1352, 0.3815, 0.8914], ["Hf", 0.8545, 0.2268, 0.1843], ["O", 0.4664, 0.3685, 0.0297], ["O", 0.9684, 0.5664, 0.0727], ["O", 0.1916, 0.9764, 0.5704], ["O", 0.7052, 0.5856, 0.8017], ["Sc", 0.583, 0.6666, 0.9571], ["O", 0.0664, 0.4934, 0.5696], ["Sc", 0.8032, 0.084, 0.4629], ["O", 0.5646, 0.3981, 0.5401], ["Hf", 0.7452, 0.7849, 0.7301], ["O", 0.1585, 0.0921, 0.3306], ["Sc", 0.2586, 0.8928, 0.747], ["O", 0.5157, 0.4342, 0.2944], ["Sc", 0.4912, 0.8169, 0.6002], ["Sc", 0.035, 0.3657, 0.7285], ["O", 0.6668, 0.8932, 0.5824], ["O", 0.1193, 0.7268, 0.8294], ["O", 0.2007, 0.2772, 0.6485], ["O", 0.2838, 0.5171, 0.004], ["O", 0.3215, 0.7659, 0.6239], ["O", 0.7694, 0.1377, 0.6419], ["O", 0.2496, 0.4219, 0.2453], ["Sc", 0.7148, 0.5114, 0.6228], ["Sc", 0.5013, 0.565, 0.4302], ["O", 0.099, 0.7488, 0.5553], ["O", 0.6661, 0.8965, 0.2694], ["O", 0.7139, 0.5922, 0.0639], ["Sc", 0.3987, 0.4908, 0.1548], ["O", 0.0287, 0.2255, 0.1214], ["O", 0.8602, 0.7056, 0.3031], ["O", 0.3426, 0.9017, 0.9219], ["Hf", 0.1643, 0.1549, 0.5116], ["Hf", 0.1771, 0.4862, 0.4095], ["Sc", 0.0816, 0.1489, 0.9438], ["O", 0.1021, 0.9852, 0.8279], ["Hf", 0.5907, 0.0814, 0.6527], ["O", 0.9092, 0.8939, 0.6873], ["O", 0.1797, 0.651, 0.3352], ["Hf", 0.0322, 0.8588, 0.9532], ["O", 0.8649, 0.7618, 0.884], ["O", 0.409, 0.7098, 0.3578], ["O", 0.9763, 0.5064, 0.309], ["O", 0.8577, 0.3964, 0.6313], ["O", 0.4932, 0.2189, 0.7122], ["Sc", 0.0436, 0.9886, 0.2294], ["Sc", 0.7349, 0.776, 0.4263], ["Sc", 0.2607, 0.799, 0.4475], ["O", 0.749, 0.4767, 0.4167], ["O", 0.377, 0.4378, 0.7603], ["O", 0.4971, 0.0847, 0.9955], ["O", 0.6219, 0.8427, 0.0377], ["O", 0.8342, 0.6747, 0.603], ["Hf", 0.0145, 0.9064, 0.5281], ["Sc", 0.0124, 0.6462, 0.6698], ["Hf", 0.515, 0.7893, 0.2217], ["O", 0.337, 0.4829, 0.4957], ["O", 0.096, 0.3088, 0.4053], ["O", 0.0859, 0.8561, 0.3435], ["O", 0.1364, 0.9957, 0.0678], ["O", 0.2629, 0.1813, 0.9532], ["O", 0.7345, 0.3675, 0.1884], ["O", 0.4488, 0.9675, 0.7126], ["O", 0.5756, 0.182, 0.2618], ["O", 0.5667, 0.7715, 0.7997], ["O", 0.4658, 0.6585, 0.0986], ["Hf", 0.7694, 0.9478, 0.1152], ["Hf", 0.391, 0.3356, 0.6118], ["Hf", 0.3259, 0.0312, 0.0574], ["Sc", 0.9215, 0.4, 0.4582], ["O", 0.1282, 0.7322, 0.0693], ["O", 0.6026, 0.1355, 0.4721], ["O", 0.3505, 0.1983, 0.4653], ["O", 0.8684, 0.0546, 0.2498], ["O", 0.4264, 0.9289, 0.4524], ["O", 0.9695, 0.2104, 0.8087], ["Hf", 0.4391, 0.0806, 0.3479], ["Hf", 0.3199, 0.3587, 0.9082], ["O", 0.984, 0.0994, 0.5384], ["Hf", 0.8747, 0.0552, 0.7721], ["O", 0.6329, 0.6577, 0.305], ["Sc", 0.5265, 0.9354, 0.8867], ["Sc", 0.5658, 0.2238, 0.0874], ["O", 0.8235, 0.2512, 0.376], ["O", 0.5996, 0.6625, 0.5552], ["O", 0.9328, 0.8522, 0.1285], ["O", 0.9016, 0.0075, 0.956]]}, "structure_after_r2scan": {"lattice_angstrom": [[11.0, -0.282, 0.116], [-0.282, 11.059, -0.082], [0.116, -0.082, 10.483]], "sites_fractional": [["Hf", 0.0511, 0.6742, 0.2605], ["Hf", 0.6393, 0.3289, 0.3571], ["Hf", 0.7726, 0.5593, 0.2184], ["Sc", 0.8245, 0.5804, 0.9229], ["Sc", 0.1643, 0.2401, 0.2542], ["O", 0.3064, 0.1432, 0.2174], ["O", 0.9662, 0.518, 0.8256], ["Hf", 0.1013, 0.565, 0.9662], ["O", 0.8862, 0.9274, 0.4156], ["O", 0.7365, 0.1444, 0.0459], ["O", 0.6784, 0.0221, 0.7969], ["O", 0.4081, 0.9415, 0.2154], ["O", 0.1224, 0.3861, 0.893], ["Hf", 0.8557, 0.2363, 0.156], ["O", 0.4466, 0.361, 0.0274], ["O", 0.9351, 0.5551, 0.0864], ["O", 0.2112, 0.9777, 0.5614], ["O", 0.6947, 0.5831, 0.7928], ["Sc", 0.5664, 0.67, 0.9516], ["O", 0.0823, 0.4953, 0.5919], ["Sc", 0.7693, 0.0651, 0.4024], ["O", 0.5749, 0.4047, 0.5286], ["Hf", 0.7458, 0.7721, 0.7144], ["O", 0.102, 0.0876, 0.364], ["Sc", 0.2679, 0.8902, 0.7515], ["O", 0.5315, 0.4557, 0.282], ["Sc", 0.4971, 0.8107, 0.5893], ["Sc", 0.023, 0.3627, 0.7351], ["O", 0.6769, 0.8831, 0.5682], ["O", 0.1125, 0.7086, 0.8432], ["O", 0.2233, 0.2783, 0.6812], ["O", 0.269, 0.5123, 0.0127], ["O", 0.3248, 0.7629, 0.6289], ["O", 0.7684, 0.117, 0.5907], ["O", 0.2567, 0.403, 0.2608], ["Sc", 0.7219, 0.5078, 0.6121], ["Sc", 0.5113, 0.5731, 0.4307], ["O", 0.0965, 0.7692, 0.5793], ["O", 0.6758, 0.9173, 0.2808], ["O", 0.6914, 0.5961, 0.0537], ["Sc", 0.3925, 0.4853, 0.154], ["O", 0.0323, 0.233, 0.1154], ["O", 0.8767, 0.6887, 0.3123], ["O", 0.3428, 0.8931, 0.9327], ["Hf", 0.1742, 0.1583, 0.5386], ["Hf", 0.1913, 0.4798, 0.4278], ["Sc", 0.0724, 0.1281, 0.9419], ["O", 0.1153, 0.965, 0.8324], ["Hf", 0.5807, 0.0734, 0.6244], ["O", 0.8936, 0.8992, 0.6836], ["O", 0.21, 0.6462, 0.3549], ["Hf", 0.0255, 0.8469, 0.9542], ["O", 0.8656, 0.7508, 0.8721], ["O", 0.4384, 0.7425, 0.3961], ["O", 0.0204, 0.5, 0.3279], ["O", 0.8583, 0.3911, 0.6257], ["O", 0.5068, 0.2149, 0.6959], ["Sc", 0.0182, 0.9678, 0.247], ["Sc", 0.7531, 0.7815, 0.4151], ["Sc", 0.2569, 0.8003, 0.459], ["O", 0.7654, 0.4753, 0.3991], ["O", 0.4022, 0.4352, 0.7733], ["O", 0.4825, 0.0901, 0.9968], ["O", 0.6183, 0.8487, 0.0391], ["O", 0.8455, 0.6662, 0.5971], ["Hf", 0.0223, 0.9239, 0.5408], ["Sc", 0.0149, 0.6423, 0.6787], ["Hf", 0.5234, 0.8029, 0.2267], ["O", 0.3559, 0.4849, 0.5043], ["O", 0.1003, 0.3045, 0.438], ["O", 0.0965, 0.8405, 0.3474], ["O", 0.1213, 0.9877, 0.0793], ["O", 0.2516, 0.175, 0.9558], ["O", 0.7385, 0.3729, 0.1643], ["O", 0.4483, 0.9607, 0.7163], ["O", 0.55, 0.2076, 0.2318], ["O", 0.5717, 0.778, 0.7961], ["O", 0.4593, 0.6643, 0.1116], ["Hf", 0.7739, 0.9575, 0.0848], ["Hf", 0.4083, 0.3386, 0.6156], ["Hf", 0.3134, 0.0288, 0.0617], ["Sc", 0.9253, 0.3879, 0.4496], ["O", 0.1112, 0.7196, 0.0849], ["O", 0.602, 0.157, 0.4424], ["O", 0.3484, 0.206, 0.4675], ["O", 0.8626, 0.0652, 0.2211], ["O", 0.4672, 0.9705, 0.4799], ["O", 0.9505, 0.2131, 0.8304], ["Hf", 0.44, 0.0929, 0.3445], ["Hf", 0.3007, 0.3549, 0.9039], ["O", 0.0117, 0.0991, 0.6164], ["Hf", 0.8574, 0.0702, 0.7466], ["O", 0.6448, 0.6754, 0.298], ["Sc", 0.5253, 0.9429, 0.8862], ["Sc", 0.5735, 0.236, 0.0515], ["O", 0.8208, 0.2498, 0.3518], ["O", 0.6158, 0.6597, 0.5614], ["O", 0.9103, 0.8519, 0.1221], ["O", 0.9013, 0.9967, 0.9376]]}, "run_times": ["r²SCAN and HSE06 on the channel's crystal in our DFT code (4 atoms): 11 s on 16 vCPUs (Intel Xeon).", "melt, quench and vibrations of the glass with PET-MAD, 6 runs (99 atoms): 1,914 to 2,050 s each on 4 vCPUs (AMD EPYC).", "r²SCAN relaxation of the glass in our DFT code, 6 runs (99 atoms): 105 to 473 s each on 16 vCPUs (AMD EPYC, Intel Xeon).", "levels of the glass in our DFT code, once with HSE06 and twice with dielectric-dependent PBE0, 6 runs (99 atoms): 345 to 867 s each on 16 vCPUs (AMD EPYC, Intel Xeon).", "melt and quench of the insulator on the channel with PET-MAD, 10 runs (287 atoms): 755 to 1,766 s each on 16 vCPUs (AMD EPYC, Intel Xeon).", "r²SCAN relaxation of the stack in our DFT code, 10 runs (377 atoms): 460 to 949 s each on 16 vCPUs (AMD EPYC, Intel Xeon)."]}